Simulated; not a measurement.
{"formula": "Ca6PtP2", "space_group": "P-62m", "property": "optical response and colour of a metal", "method": {"name": "r²SCAN+rVV10", "program": "dft", "known_error": "In our tests on 21 metals, its reflectance near 633 nm missed the measured one by 4 percentage points in the median, but by 19 to 28 in copper, TiN and AuAl₂, and in an earlier test by 38 in VN."}, "notes": ["The spectrum is that of independent particles, without local fields or spin–orbit coupling. The free electrons' damping isn't calculated, but taken as 0.1 eV. The transitions between bands are smeared by 0.1 eV, and their lifetimes, which would smooth peaks and dips, are left out.", "A reflectance is a flat surface's at normal incidence, and the colour is that of its mirror reflection in daylight. They and ε are means over polarisations. The film is free-standing and has that mean ε, and the sunlight is AM1.5G. The sphere is far smaller than the wavelength, and a value for a range is a mean over photon energy. The dip is the lowest clear local minimum from 390 to 750 nm, and its place is only rough.", "The lowest plasmon is taken as the first energy at which ε₁ rises through zero with an ε₂ under 2, or under 5 if that zero is sharp. The strongest peak of energy loss can lie far higher."], "caution": "Some of these results are doubtful; see the notes after them.", "values": {"unscreened_plasma_energy_of_free_electrons_eV": 1.79, "least_unscreened_plasma_energy_over_polarisations_eV": 0.85, "polarisation_of_plasmon_and_onset": "along c", "lowest_plasmon_eV": 0.94, "interband_onset_eV": null, "width_of_clear_window_above_plasmon_eV": 0.0, "reflectance_percent": {"450 nm": 27, "550 nm": 30, "633 nm": 36, "650 nm": 37}, "permittivity_at_633_nm": {"ε1": 1.4, "ε2": 10}, "dip_in_reflectance": {"wavelength_nm": 460, "reflectance_percent": 27}, "interband_ε2": {"0.5 eV": 1.8, "0.75 eV": 2.3, "1 eV": 6.6, "1.25 eV": 11, "1.5 eV": 13, "2 eV": 9.2, "3 eV": 6.6, "5 eV": 7.8}, "colour_CIELAB": {"L*": 63, "a*": 5, "b*": 6, "C*": 8}, "sunlight_absorbed_by_an_opaque_piece_percent": 63, "daylight_through_a_10_nm_film_percent": 52, "width_of_hyperbolic_range_eV": 0.57, "absorption_of_a_small_sphere_in_water_um2_per_um3": {"400 to 700 nm": 15, "700 to 1350 nm": 6.6}, "mean_interband_ε2_from_800_to_2500_nm": 7.2}, "structure": {"cell": {"a": 7.703, "c": 4.424}, "sites": [["Ca", "3f", 0.4137, 0, 0], ["Ca", "3g", 0.7425, 0, 0.5], ["Pt", "1a", 0, 0, 0], ["P", "2d", "1/3", "2/3", 0.5]], "relaxed_in": "r²SCAN+rVV10", "starting_structure": "a calculated one from the Alexandria database"}, "ground_state": {"method": "r²SCAN+rVV10", "program": "dft", "energy_above_hull_meV_per_atom": 70, "magnetic_order": "ferromagnetic", "kind_of_order_is_decided_in_this_method": false}, "notes_on_the_results": {"notes": ["The free electrons' plasma energy is 1.79 eV (0.8 across c and 2.9 along c). The plasmon is given for light polarised along c, where the crystal conducts best. With the transitions between bands, the lowest plasmon lies at 0.94 eV, where that polarisation's ε₁ rises through zero and ε₂, with the free electrons' part, is 2.7. With such a loss a zero counts only if its width is under a fifth of its energy, and this one's width is 0.15 eV, which depends on the assumed damping. By axis, the lowest plasmons are: none under 8 eV (a zero at 0.24 eV is too damped) across c and 0.94 eV along c.", "Up to 8 eV, the mean ε₂ of the transitions between bands has local peaks of 13 at 1.6 eV and 11 at 4.1 eV. For light polarised along c, the ε₂ of the transitions between bands is already over 1 at 0.3 eV, the lowest energy that is looked at, so no onset is given. It is over 1 at the plasmon, so no clear window, in which it would stay under 1, opens there.", "At 633 nm, by axis, ε is 0.44 + 14i across c and 3.2 + 2.3i along c. Depending on the polarisation, it reflects 48% across c and 13% along c, a contrast of 35 points.", "Between 0.5 and 5 eV, a small sphere of it in water absorbs with its most prominent peak at 0.86 eV, where its cross-section for each volume is 13 μm² per μm³ and ε is −3.3 + 2.4i for the polarisation that absorbs most. By 5 eV that cross-section has risen further, to 56. The sphere's plasmon needs ε₁ near −3.5 and a small ε₂.", "From 0.31 eV to 0.88 eV the crystal is hyperbolic: ε₁ is negative for one polarisation and positive for another, and in both larger in size than ε₂. The loss matters least at 0.56 eV, where ε is 14 + 2.1i across c and −26 + 6.0i along c. Its lower end is set by the positive ε₁, and just beyond it ε is 4.7 + 5.9i across c. Its upper end is set by the negative ε₁, and just beyond it ε is −2.1 + 2.5i along c.", "These are the figures of the magnetic order that is given, and can change much with that order. The plasma energy and colour can be far off if the moments are false. Its free electrons move almost only along one direction. Such a metal often opens a gap by a Peierls distortion, which needs a larger cell or less symmetry than the relaxation allows.", "The remaining notes are on the crystal's structure and ground state.", "The magnetic order is undecided, since a rougher run with opposed spins, which are slight within the atomic spheres, ended near or below parallel spins and wasn't followed up. DFT often gives a metal weak moments that the real one lacks, so this one's may not be real."]}, "run_times": {"this_property": ["r²SCAN+rVV10 single point with independent-particle optics (9 atoms, 539 k-points, 144 bands, k·p interpolation between the k-points, spin-polarised): 79 s on 16 vCPUs (AMD EPYC)."]}}